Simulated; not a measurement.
{"formula": "Y4NiSb", "space_group": "P2_1/m", "property": "orbital make-up of the electronic states", "method": {"name": "r²SCAN, with Löwdin's projections of the states", "program": "our DFT code", "known_error": "In our tests on 61 crystals, our DFT code and VASP agreed within 0.05 eV on a centre and 1 point on a share nine times in ten, but another choice of orbitals often changes a share by 10 to 60% of itself, and typically moves a centre by 0.1 eV, or by 0.3 for an early metal's d and 0.7 for a metal's p."}, "notes": ["Our DFT code projects the states on free atoms' orbitals, made orthogonal by Löwdin's method, and our own script averages over energy, so counts and shares are approximate.", "A shell's centre is the mean energy of the middle 80% of its filled states, over all its element's atoms, and its marks are the means around their 10% and 90% points. Its count includes its share of the bonds, so a formally empty shell has one too.", "Energies are from the Fermi level, and states are counted down to −12 eV, or −17 for Y 4d, Sb 5s and Sb 5p. A shell may have gaps between its marks, so its centre is a mean and needn't be a level. Weight in a distant band can pull a mark far out, and the centre too.", "Densities of states are of both spins, and are converged to about 5%, except beside narrow peaks and in dips. Those at the Fermi level are averaged over about 0.1 eV, so beside a steep edge they take in its tail.", "The rest of the states lies in shells that aren't named, such as most elements' outer s, or in no orbital, as between the atoms. Most metals' empty p shells aren't projected on, so their neighbours' counts and shares take in part of that weight.", "The d shell of Y is wide enough to take in part of the neighbours' states, so its weight in the filled states and at the Fermi level can be too high.", "These states are calculated without spin–orbit coupling, which would split Sb 5p."], "caution": "The crystal's structure or ground state is in some doubt; see the notes after the results.", "values": {"filled_shells": {"Y 4d": {"electrons_per_atom": 2.1, "centre_eV": -1.61, "lower_mark_eV": -3.9, "upper_mark_eV": -0.3}, "Ni 3d": {"electrons_per_atom": 8.8, "centre_eV": -2.13, "lower_mark_eV": -2.4, "upper_mark_eV": -1.7}, "Sb 5s": {"electrons_per_atom": 1.5, "centre_eV": -9.78, "lower_mark_eV": -10.1, "upper_mark_eV": -8.1}, "Sb 5p": {"electrons_per_atom": 3.9, "centre_eV": -3.01, "lower_mark_eV": -4.2, "upper_mark_eV": -1.5}}, "states_at_the_fermi_level_per_eV_per_atom": 0.6, "mean_states_per_eV_per_atom_in_ranges_from_the_fermi_level": {"−1.5 to 0 eV": 0.7, "−0.3 to 0 eV": 0.7, "0 to 0.3 eV": 0.87, "0 to 1.5 eV": 0.95}, "shares_at_the_fermi_level_percent": {"Y 4d": 77, "Ni 3d": 7, "Sb 5p": 3, "the rest": 13}, "states_at_the_fermi_level_per_eV_per_atom_of_its_element": {"Y 4d": 0.69, "Ni 3d": 0.24, "Sb 5s": 0.011, "Sb 5p": 0.11}}, "structure": {"cell": {"a": 6.121, "b": 6.605, "c": 8.49, "beta": 109.36}, "sites": [["Y", "2e", 0.053, 0.25, 0.4097], ["Y", "2e", 0.1019, 0.25, 0.8806], ["Y", "4f", 0.4895, -0.0009, 0.2945], ["Ni", "2e", 0.7568, 0.25, 0.5688], ["Sb", "2e", 0.7061, 0.25, 0.0463]], "relaxed_in": "r²SCAN", "starting_structure": "a calculated one from the Alexandria database"}, "ground_state": {"method": "r²SCAN", "program": "our DFT code", "energy_above_hull_meV_per_atom": 69, "magnetic_order": "ferromagnetic", "kind_of_order_is_decided_in_this_method": false}, "notes_on_the_results": {"notes": ["Within 1.5 eV of the Fermi level the density of states, per eV and atom and averaged over about 0.1 eV, is highest (1.08) at +0.35 eV. Within 1.5 eV of the Fermi level it is lowest (0.56) at −1.00 eV.", "The remaining notes are on the crystal's structure and ground state.", "DFT often gives a metal weak moments that the real one lacks, so this one's may not be real."]}, "run_times": {"this_property": ["Our DFT code, r²SCAN single point with density of states (12 atoms, 180 k-points, 960-point k-mesh for the density of states, spin-polarised): 4.0 min on 16 vCPUs (Intel Xeon)."]}}